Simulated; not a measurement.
{"formula": "RhPdZnGa", "space_group": "F-43m", "property": "Bader charges", "method": {"name": "r²SCAN, with Bader's analysis of the density", "program": "our DFT code", "known_error": "In our tests on over 100 crystals, our DFT code's and VASP's mean charges of an element differed by 0.01 e in the median, and by about 0.3 e at most, in perchlorates, where our DFT code's match a calculation with all the electrons."}, "notes": ["A Bader charge is not an oxidation state: in a salt it's usually smaller, and in an alloy it also counts how the atoms share the space.", "Our own script averages the atoms' charges, and gives any maximum of the density on a bond between two like atoms of a non-metal or metalloid to those atoms.", "Electrons between the atoms, as in an electride, count as an atom's unless the density has a maximum there."], "structure": {"cell": {"a": 6.031}, "sites": [["Rh", "4a", 0, 0, 0], ["Pd", "4b", 0.5, 0.5, 0.5], ["Zn", "4c", 0.25, 0.25, 0.25], ["Ga", "4d", 0.75, 0.75, 0.75]], "relaxed_in": "r²SCAN", "starting_structure": "a calculated one from the Alexandria database"}, "values": {"mean_charges_e": {"Rh": -0.61, "Pd": -0.51, "Zn": 0.51, "Ga": 0.61}, "mean_basin_volumes_Å3": {"Rh": 16.7, "Pd": 16.1, "Zn": 10.6, "Ga": 11.4}}, "ground_state": {"method": "r²SCAN", "program": "our DFT code", "energy_above_hull_meV_per_atom": 43, "magnetic_order": "none"}, "run_times": {"this_property": ["Our DFT code, r²SCAN single point with Bader charges (4 atoms, 16×16×16 k-mesh): 12 s on 4 vCPUs (AMD EPYC)."]}}